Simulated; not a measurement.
{"formula": "K2UOS3", "space_group": "Immm", "property": "orbital make-up of the electronic states", "method": {"name": "r²SCAN+rVV10, with Löwdin's projections of the states", "program": "our DFT code", "known_error": "In our tests on 61 crystals, our DFT code and VASP agreed within 0.05 eV on a centre and 1 point on a share nine times in ten, but another choice of orbitals often changes a share by 10 to 60% of itself, and typically moves a centre by 0.1 eV, or by 0.3 for an early metal's d and 0.7 for a metal's p."}, "notes": ["Our DFT code projects the states on free atoms' orbitals, made orthogonal by Löwdin's method, and our own script averages over energy, so counts and shares are approximate.", "A shell's centre is the mean energy of the middle 80% of its filled states, over all its element's atoms, and its marks are the means around their 10% and 90% points. Its count includes its share of the bonds, so a formally empty shell has one too.", "What a shell has below the lowest energy that is counted, as in the 2s bands of N, O and F, is left out, so its count can be short.", "Energies are from the valence-band top, and states are counted down to −12 eV, or −17 for K 3p. A shell may have gaps between its marks, so its centre is a mean and needn't be a level. Weight in a distant band can pull a mark far out, and the centre too.", "In reality the 5f states of U are much changed by spin–orbit coupling and by correlation, which are left out, so their figures are only a rough guide.", "The shares of the highest filled and the lowest empty state are means over any states that are degenerate with them. Those within 0.3 eV can differ, since a flatter band nearby can outweigh that state.", "The rest of the states lies in shells that aren't named, such as most elements' outer s, or in no orbital, as between the atoms. Most metals' empty p shells aren't projected on, so their neighbours' counts and shares take in part of that weight.", "The d shell of U is wide enough to take in part of the neighbours' states, so its weight in the filled states can be too high.", "The remaining notes are on the crystal's structure and ground state.", "With spin–orbit coupling a gap in r²SCAN+rVV10 is usually too narrow, so it needn't be nearer the real one than the gap without."], "caution": "The crystal's structure or ground state is in some doubt; see the notes after the results.", "structure": {"cell": {"a": 4.155, "b": 5.216, "c": 16.35}, "sites": [["K", "4i", 0, 0, 0.3464], ["U", "2a", 0, 0, 0], ["O", "2b", 0, 0.5, 0.5], ["S", "2d", 0.5, 0, 0.5], ["S", "4i", 0, 0, 0.1517]], "relaxed_in": "r²SCAN+rVV10", "starting_structure": "a calculated one from the Alexandria database"}, "values": {"filled_shells": {"K 3p": {"electrons_per_atom": 6.0, "centre_eV": -12.73, "lower_mark_eV": -12.9, "upper_mark_eV": -12.5}, "U 6d": {"electrons_per_atom": 2.5, "centre_eV": -4.16, "lower_mark_eV": -11.3, "upper_mark_eV": -1.2}, "U 5f": {"electrons_per_atom": 2.7, "centre_eV": -1.78, "lower_mark_eV": -3.9, "upper_mark_eV": -0.7}, "O 2p": {"electrons_per_atom": 4.4, "centre_eV": -3.94, "lower_mark_eV": -5.1, "upper_mark_eV": -2.1}, "S 3p": {"electrons_per_atom": 4.6, "centre_eV": -1.39, "lower_mark_eV": -2.7, "upper_mark_eV": -0.5}}, "shares_within_0.3_eV_of_the_valence_band_top_percent": {"S 3p": 93, "U 5f": 4, "the rest": 2}, "shares_within_0.3_eV_of_the_conduction_band_bottom_percent": {"U 5f": 97, "S 3p": 2, "the rest": 1}, "shares_of_the_highest_filled_state_percent": {"S 3p": 97, "O 2p": 1, "the rest": 1}, "shares_of_the_lowest_empty_state_percent": {"U 5f": 95, "S 3p": 1, "the rest": 4}}, "ground_state": {"method": "r²SCAN+rVV10", "program": "our DFT code", "energy_above_hull_meV_per_atom": 51, "magnetic_order": "none"}, "notes_on_the_results": {"notes": ["The highest energy at which K 3p holds most of the states is −12.62 eV, and the next band begins 0.60 eV above that.", "The remaining notes are on the crystal's structure and ground state.", "At its size, the gap in r²SCAN+rVV10 is typically 20 to 40% too narrow, by our tests, and can be under half the real one."]}, "run_times": {"this_property": ["Our DFT code, r²SCAN+rVV10 single point with density of states (7 atoms, 7×7×7 k-mesh, 14×14×14 k-mesh for the density of states): 15 s on 16 vCPUs (AMD EPYC)."]}}